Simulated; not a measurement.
{"formula": "CdZnSeS", "space_group": "P3m1", "property": "surface energy and band edges", "of": {"face": "(2 0 -2 1)", "terminations": ["Cd, with Se at 1.03 Å beneath it as cut", "Zn, with S at 0.59 Å beneath it as cut"]}, "method": {"name": "r²SCAN on a slab", "program": "dft"}, "notes": ["The cut isn't flat, but goes round some atoms.", "The cut breaks 3.5 Cd–S (2.53 Å), 3.5 Zn–Se (2.48 Å) and 1.8 Cd–Se (2.65 Å) bonds per nm², for the two new faces together.", "The slab's two sides differ, so its energy and stress are their means, and any pair of numbers is in the order of the terminations.", "The slab is bare and stoichiometric. A learned potential (PET-OMat) chose its cut.", "The remaining notes are on the crystal's structure and ground state.", "The gap in r²SCAN is typically 20 to 30% too narrow, by our tests."], "caution": "Some of these results are doubtful; see the notes after them.", "structure": {"cell": {"a": 4.074, "c": 6.691}, "sites": [["Cd", "1a", 0, 0, 0], ["Zn", "1b", "1/3", "2/3", 0.4852], ["Se", "1a", 0, 0, 0.6043], ["S", "1b", "1/3", "2/3", 0.1374]], "relaxed_in": "r²SCAN", "starting_structure": "a calculated one from the Open Quantum Materials Database", "slab": {"atoms": 40, "thickness_A": 17.1, "surface_cell": {"a": 4.07, "b": 13.99, "gamma": 81.6}}}, "values": {"mean_surface_energy_J_per_m2": null, "ionisation_energy_eV": null, "electron_affinity_eV": null}, "ground_state": {"method": "r²SCAN", "program": "dft", "energy_above_hull_meV_per_atom": 41, "magnetic_order": "none"}, "notes_on_the_results": {"notes": ["As cut, the slab has an electric field inside, from a polar cut or from charge that passes between its sides, and it wasn't relaxed. Another termination of this face needn't have one. Such a field tilts a slab's levels, and makes its energy depend on its thickness. So its figures are unreliable, and none is given as a value."], "on_the_method": {"known_error": "None applies, since it gives no value."}}, "run_times": {"this_property": ["The learned potential PET-OMat, first guess at the structure, which DFT may not use (4 atoms): 7 s on 4 vCPUs (AMD EPYC).", "The learned potential PET-OMat, screening and relaxations of candidate slabs, 4 runs (at most 128 atoms): from 27 s (1 face) to 3.1 min (12 faces) on 16 vCPUs (AMD EPYC), summing to 6.2 min.", "r²SCAN relaxation in a fixed cell, 8 runs (cell with vacuum): from 11 s (16 atoms, 12 k-points, 4 steps) to 2.5 min (72 atoms, 4 k-points, 8 steps) on 16 vCPUs, summing to 6.5 min.", "r²SCAN single point, 11 runs: from 6 s (4 atoms, 108 k-points) to 67 s (4 atoms, 2,128 k-points) on 4 vCPUs (AMD EPYC), summing to 4.8 min.", "r²SCAN single point, 16 runs: from 18 s (48 atoms, 4 k-points, cell with vacuum) to 9.1 min (72 atoms, 42 k-points, cell with vacuum) on 16 vCPUs (AMD EPYC), summing to 28 min.", "r²SCAN single point with band energies, 4 runs (cell with vacuum): from 29 s (24 atoms, 15 k-points, bands at 26 k-points) to 3.1 min (72 atoms, 9 k-points, bands at 17 k-points) on 16 vCPUs (AMD EPYC), summing to 7.3 min.", "r²SCAN single point with band energies, 2 runs (4 atoms, bands at 1 k-point): 5 s (75 k-points) and 7 s (144 k-points) on 4 vCPUs (AMD EPYC).", "HSE06 single point (4 atoms, 144 k-points): 10 s on 16 vCPUs (AMD EPYC).", "HSE06 single point, 4 runs (cell with vacuum): from 26 s (16 atoms, 6 k-points) to 3.8 min (48 atoms, 4 k-points) on 16 vCPUs (AMD EPYC), summing to 6.8 min.", "Together these used 15 vCPU-hours.", "These runs were for 6 cuts of its faces together."]}}